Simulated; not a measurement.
{"formula": "GaVO4", "space_group": "Cmcm", "property": "Seebeck coefficient against doping and temperature", "of": {"carriers": "holes"}, "method": {"name": "Boltzmann equation at a constant relaxation time, on r²SCAN's bands with spin–orbit coupling", "program": "The DFT code and BoltzTraP2 26.3.1"}, "notes": ["BoltzTraP2 interpolated the bands from 132 k-points that symmetry leaves distinct, and misses further points near the edges by about 1 meV.", "Each mass is that of one parabolic band with as many holes and the same conductivity or Seebeck coefficient.", "The values without an axis are for grains of all orientations side by side.", "While one sign of carrier conducts, the coefficient depends on how the relaxation time changes with energy, and not on its length. The second set of values has scattering in proportion to the density of states, which in doped crystals missed measurements by more, nearly always falling short, and sometimes had the wrong sign.", "Doping only moves the Fermi level in the static crystal's bands, which is crude at 10²¹ per cm³. Phonon drag and polarons are left out, and whether the crystal can be so doped or so heated isn't calculated.", "The remaining notes are on the crystal's structure and ground state.", "In our tests on thirteen oxides of pentavalent V, the gap in r²SCAN was from 13% narrower than the measured one to 30% wider, and more often wider."], "caution": "Some of these results are doubtful; see the notes after them.", "values": {"net_doping_per_cm3": [1e+18, 1e+19, 1e+20, 1e+21], "seebeck_coefficient_microvolt_per_K": {"300 K": [583, 386, 198, 75], "600 K": [691, 493, 299, 138], "900 K": [761, 563, 367, 188]}, "seebeck_coefficient_with_scattering_by_density_of_states_microvolt_per_K": {"300 K": [525, 329, 146, 17], "600 K": [615, 417, 223, 56], "900 K": [674, 476, 280, 98]}, "seebeck_coefficient_by_axis_microvolt_per_K": {"a": {"300 K": [586, 389, 202, 85], "600 K": [701, 503, 310, 148], "900 K": [769, 571, 374, 192]}, "b": {"300 K": [577, 380, 191, 51], "600 K": [666, 468, 273, 103], "900 K": [731, 533, 337, 160]}, "c": {"300 K": [583, 386, 198, 81], "600 K": [699, 501, 308, 151], "900 K": [776, 578, 382, 205]}}, "conductivity_over_relaxation_time_1e18_per_ohm_m_s": {"300 K": [0.014, 0.14, 1.4, 12], "600 K": [0.013, 0.13, 1.3, 11], "900 K": [0.01, 0.1, 1.0, 8.9]}, "conductivity_over_relaxation_time_by_axis_1e18_per_ohm_m_s": {"a": {"300 K": [0.022, 0.21, 2.1, 20], "600 K": [0.02, 0.2, 2.0, 18], "900 K": [0.017, 0.17, 1.7, 15]}, "b": {"300 K": [0.014, 0.14, 1.3, 9.7], "600 K": [0.011, 0.11, 1.0, 7.7], "900 K": [0.0076, 0.076, 0.74, 5.9]}, "c": {"300 K": [0.0082, 0.082, 0.8, 7.1], "600 K": [0.0074, 0.074, 0.73, 6.6], "900 K": [0.0063, 0.063, 0.62, 5.7]}}, "fermi_level_below_the_valence_band_top_eV": {"300 K": [-0.11, -0.05, 0.02, 0.16], "600 K": [-0.28, -0.16, -0.04, 0.13], "900 K": [-0.49, -0.31, -0.13, 0.08]}, "conductivity_mass_in_electron_masses": {"300 K": [1.9, 1.9, 2.0, 2.3], "600 K": [2.2, 2.2, 2.2, 2.6], "900 K": [2.7, 2.7, 2.8, 3.1]}, "seebeck_mass_in_electron_masses": {"300 K": [2.0, 2.0, 2.0, 2.6], "600 K": [2.3, 2.3, 2.4, 2.7], "900 K": [2.6, 2.7, 2.7, 2.9]}, "highest_power_factor_over_relaxation_time_1e10_W_per_m_K2_s": {"300 K": 6.9, "600 K": 21, "900 K": 32}, "doping_at_that_power_factor_per_cm3": {"300 K": 1e+21, "600 K": 1e+21, "900 K": 1e+21}, "seebeck_coefficient_at_that_power_factor_microvolt_per_K": {"300 K": 75, "600 K": 138, "900 K": 188}, "with_a_coefficient_of_at_least_100_microvolt_per_K": {"highest_power_factor_over_relaxation_time_1e10_W_per_m_K2_s": {"300 K": 6.3}, "doping_at_that_power_factor_per_cm3": {"300 K": 5e+20}, "seebeck_coefficient_at_that_power_factor_microvolt_per_K": {"300 K": 102}}, "gap_of_these_bands_eV": 3.56}, "structure": {"cell": {"a": 5.576, "b": 8.194, "c": 6.017}, "sites": [["Ga", "4a", 0, 0, 0], ["V", "4c", 0, 0.3579, 0.25], ["O", "8f", 0, 0.238, 0.0297], ["O", "8g", 0.2338, 0.9794, 0.25]], "relaxed_in": "r²SCAN", "starting_structure": "a calculated one from the Alexandria database"}, "ground_state": {"method": "r²SCAN", "program": "dft", "energy_above_hull_meV_per_atom": 0, "magnetic_order": "none"}, "notes_on_the_results": {"notes": ["The bands have a gap of 3.56 eV, against a gap of 3.56 eV without spin–orbit coupling.", "Within 0.3 eV of their top, the valence bands have maxima at Γ (one valley), at the zone-boundary point k = (0, 1, 0) (one valley, 0.16 eV lower) and at the zone-boundary point k = (0, 1, 0) (one valley, 0.27 eV lower). Here k is in the reciprocal axes of the conventional cell. Valleys with a barrier of under 15 meV between them count as one.", "The highest power factor is sought among the dopings of 10¹⁷ to 10²¹ per cm³ that give the coefficient the carriers' own sign, and leave the Fermi level within 0.5 eV of the gap. At 300, 600 and 900 K it is still rising at one of those limits. At 300 K its coefficient is under 100 μV/K in size, so the carriers' own conduction of heat would leave a poor thermoelectric."], "on_the_method": {"known_error": "In our only tests with gaps over 1 eV in r²SCAN, on three oxides and TiCoSb, whose gaps reach 2.2 eV, it fell short of all 14 measured coefficients, typically by a third."}}, "run_times": {"this_property": ["r²SCAN+SOC single point with band energies, 2 runs (12 atoms, 60 k-points): 11 s (bands at 60 k-points) and 15 s (bands at 112 k-points) on 16 vCPUs (AMD EPYC).", "BoltzTraP2, band interpolation and Boltzmann transport (12 atoms, 13 bands, 132 irreducible k-points): 8 s on 4 vCPUs (AMD EPYC).", "BoltzTraP2, band interpolation and search for valleys (12 atoms, 13 bands, 132 irreducible k-points): 3 s on 4 vCPUs (AMD EPYC).", "Together these used 7.7 vCPU-minutes."]}}